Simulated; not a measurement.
{"formula": "ZnSnP2", "space_group": "I-42d", "property": "a first look at the phonon spectrum and its stability", "method": {"name": "harmonic phonons in a learned potential, starting from the crystal as relaxed in r²SCAN", "program": "the learned potential PET-OMAD", "settings": {"potential": "PET-OMAD"}, "run_in": "PET-OMAD", "by_quantity": ["standard entropy: PET-OMAD, harmonic, on a structure that the potential relaxed and DFT didn't, at 298 K", "heat capacity: PET-OMAD, harmonic, at constant volume, on a structure that the potential relaxed and DFT didn't, at 298 K", "highest phonon at Γ without LO–TO splitting: PET-OMAD, harmonic, on a structure that the potential relaxed and DFT didn't"], "in_general": "The potential, and not DFT, relaxes the crystal. Force constants come from moving each atom in a supercell. A potential has no electric fields or spins, so the LO–TO splitting is missing. In PET-MAD, 14 of 217 non-magnetic crystals known at room temperature have imaginary modes, and nine in ten of the stable ones' entropies lie within 8% of measured ones (CRC Handbook; Robie and Hemingway, 1995). The potential gives the forces, and no DFT is run. Our own scripts relax the crystal, and find the force constants and frequencies at the calculated wavevectors. phonopy interpolates, and the scripts sum over its modes."}, "notes": ["Dispersion: every mode's frequency in cm⁻¹ along three lines from Γ, in the reciprocal axes of the conventional cell, up to the wave that doubles the primitive cell. A point with * is interpolated."], "values": {"has_no_imaginary_phonon_by_a_learned_potential": true, "lowest_optical_phonon_at_Γ_(negative_if_imaginary)_by_a_learned_potential_in_cm⁻¹": 79, "highest_phonon_at_Γ_without_the_LO_shift_by_a_learned_potential_in_cm⁻¹": 346, "lowest_phonon_among_the_waves_that_double_the_cell_(negative_if_imaginary)_by_a_learned_potential_in_cm⁻¹": 57, "most_imaginary_phonon_(negative_or_0_if_there_is_none)_by_a_learned_potential_in_cm⁻¹": 0, "top_of_the_phonon_spectrum_by_a_learned_potential_in_cm⁻¹": 349, "mean_phonon_frequency_by_a_learned_potential_in_cm⁻¹": 214, "ratio_of_the_lowest_phonon_gap's_upper_edge_to_its_lower_(1_if_there_is_no_gap)_by_a_learned_potential": 1.49, "zero-point_energy_by_a_learned_potential_in_meV_per_atom": 39.9, "vibrational_entropy_at_298_K_by_a_learned_potential_in_J/(K·mol_of_atoms)": 30.1, "harmonic_heat_capacity_at_298_K_by_a_learned_potential_in_J/(K·mol_of_atoms)": 22.4}, "structure": {"cell": {"a": 5.651, "c": 11.324}, "sites": [["Zn", "4a", 0, 0, 0], ["Sn", "4b", 0, 0, 0.5], ["P", "8d", 0.2283, 0.25, 0.125]], "relaxed_in": "r²SCAN", "starting_structure": "a calculated one from the Materials Project"}, "notes_on_the_results": {"notes": ["Harmonic phonons in the learned potential PET-OMAD, which learned PBEsol, from moving each atom in a supercell at least 15 Å across. The potential itself relaxed the crystal, to 22.28 Å³ per atom, and every value here is for that structure, which DFT didn't relax. The potential has no electric fields, so a polar insulator's LO–TO splitting is missing, and the top of its spectrum may be too low.", "Stability: no mode is imaginary at the wavevectors that were calculated, and the interpolation finds none between them, though it can miss a weak instability to a uniform strain.", "At Γ the optical modes are at 79 (×2), 95, 96, 111 (×2), 173 (×2), 198, 297, 297, 313 (×2), 315, 321 (×2), 327 (×2), 329, 342 and 346 cm⁻¹. The whole spectrum's top is 349 cm⁻¹.", "On the zone's boundary, where a wave doubles the cell, the lowest mode at each point is 57 cm⁻¹ at q = (1/2, 1/2, 0), 65 cm⁻¹ at q = (1/2, 0, 1/2) and 66 cm⁻¹ at q = (0, 0, 1). The softest has 60% of its kinetic energy on Sn, 21% on P and 19% on Zn. Sn moves furthest. Here q is in the reciprocal axes of the conventional cell.", "Branches, with each element's share of their kinetic energy: 12 from 0 to 198 cm⁻¹ (43% Sn, 43% Zn, 15% P); 12 from 295 to 349 cm⁻¹ (85% P). The gap between them is 97 cm⁻¹ wide, and the frequency of its upper edge is 1.49 times that of its lower edge.", "The mean frequency is 214 cm⁻¹. By element it is 149 for Zn, 133 for Sn and 288 for P. At 298 K the root-mean-square displacement along one axis, averaged over all directions, is 0.106 Å for Zn, 0.095 Å for Sn and 0.095 Å for P.", "The zero-point energy is 39.9 meV per atom, and the vibrational free energy, with it, is −8 meV per atom at 298 K, −130 at 600 K and −351 at 1000 K. At 298 K the entropy is 30.1 and the heat capacity at constant volume 22.4 J/(K·mol of atoms), which is 90% of 3R. These leave out anharmonicity, thermal expansion and any part of the electrons or spins.", "Along (ζ, 0, 0), ζ = 0: 0 (×3), 79 (×2), 95, 96, 111 (×2), 173 (×2), 198, 297, 297, 313 (×2), 315, 321 (×2), 327 (×2), 329, 342, 346; ζ = 1/4*: 39, 43, 69, 86, 89, 91, 94, 108, 108, 168, 168, 188, 298, 301, 310, 311, 315, 318, 323, 324, 331, 340, 344, 349; ζ = 1/2: 65, 67, 70, 74, 95, 100, 102, 110, 130, 156, 158, 174, 295, 308, 311, 312, 313, 313, 319, 324, 340, 344, 344, 348; ζ = 3/4*: 67, 69, 72, 80, 82, 85, 90, 94, 138, 139, 178, 185, 302, 311, 314, 315, 316, 317, 322 (×2), 335, 339, 340, 342; ζ = 1: 66 (×2), 68 (×2), 79 (×2), 81 (×2), 134 (×2), 195 (×2), 310 (×2), 318 (×2), 320 (×2), 325 (×2), 327 (×2), 339 (×2).", "Along (ζ, ζ, 0), ζ = 0: as above; ζ = 1/8*: 23, 31, 53, 78, 91, 92, 92, 109 (×2), 170, 171, 193, 298, 299, 312, 313, 316, 316, 324 (×2), 329, 336, 343, 348; ζ = 1/4: 43, 61, 77, 79, 82, 92, 98, 106, 109, 170, 172, 181, 298, 304, 311, 312, 313, 315, 322, 324, 336, 340, 345, 349; ζ = 3/8*: 55, 63, 69, 76, 76, 78, 88, 109, 132, 168, 181, 181, 298, 307, 310, 312, 317, 318, 321, 322, 335, 335, 346, 346; ζ = 1/2: 57 (×2), 59 (×2), 73 (×2), 102 (×2), 154 (×2), 186 (×2), 303 (×2), 311 (×2), 320 (×2), 322 (×2), 331 (×2), 343 (×2).", "Along (0, 0, ζ), ζ = 0: as above; ζ = 1/4*: 23 (×2), 36, 78 (×2), 94, 94, 106 (×2), 177 (×2), 193, 299, 299, 312 (×2), 321 (×2), 324, 327 (×2), 331, 341, 345; ζ = 1/2: 43 (×2), 68, 76 (×2), 88, 91, 95 (×2), 180, 185 (×2), 304, 305, 311 (×2), 320 (×2), 326 (×2), 332, 337, 339, 342; ζ = 3/4*: 58 (×2), 72 (×2), 81, 82, 85 (×2), 104, 160, 192 (×2), 311 (×2), 312, 312, 320 (×2), 325 (×2), 330, 334, 336, 344; ζ = 1: 66 (×2), 68 (×2), 79 (×2), 81 (×2), 134 (×2), 195 (×2), 310 (×2), 318 (×2), 320 (×2), 325 (×2), 327 (×2), 339 (×2)."]}, "run_times": {"this_calculation": ["The learned potential PET-OMAD, relaxation, and finite-displacement phonons in a supercell (256 atoms, 48 displacements): 37 s on 4 vCPUs (AMD EPYC).", "phonopy, phonon spectrum and thermal properties from given force constants (8 atoms): 2 s on 4 vCPUs (AMD EPYC).", "phonopy, phonon dispersion from given force constants (8 atoms): 2 s on 4 vCPUs (AMD EPYC).", "Together these used 2.7 vCPU-minutes."]}}